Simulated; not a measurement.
{"material": "amorphous Si₀.₉Nd₀.₁O₁.₉₅ on GaN", "family": "amorphous insulators on GaN and silicon carbide", "design": {"channel": "GaN", "host": "Si", "guest": "Nd", "share": 0.1, "nitrogen": 0}, "what": "one cell of amorphous Si₀.₉Nd₀.₁O₁.₉₅", "formula": "Nd4O76Si35", "method": "Quenched from the melt with the learned potential PET-MAD, which also gave the vibrations, and relaxed with its cell in r²SCAN (our DFT code). The gap with vibrations is from one snapshot, so its difference from the gap at rest is noisy. A gap is at Γ. It passes over one filled level for every 20 anions, and up to as many empty ones that are spread over fewer than ten atoms. The optical permittivity is from r²SCAN in VASP.", "check_against_measurements": {"summary": "Barriers for holes were compared with 18 photoemission values from three groups, mostly of simple oxides on GaN. A change of insulator within one group's values was 0.63 eV off, against 1.03 eV for predicting no change, but among the metal oxides alone it was hardly better than predicting no change. Barriers for electrons failed the same check (1.6 eV off, no better than no change), and oxynitrides, the interface's own dipole and the other properties are unchecked.", "properties": {"barrier for holes": {"bar": "missed, with an error in a change of 0.63 eV, where 0.5 was allowed and predicting no change gives 1.03", "least_change_taken_as_resolved": "0.65 eV"}}, "failed": {"barrier for electrons": "an error in a change of 1.63 eV, against a bar of 0.50 and 1.60 for predicting no change"}}, "known_limit": "Against 12 measured cases on GaN and SiC, ten of this method's conduction edges were within about 0.8 eV, as often high as low. MgO's was about 3 eV too low, and that of an oxide of Al and Ti 1.5 eV too high. So a change in the barrier for electrons between insulators was no better than predicting none. Where our DFT code holds a lanthanide's 4f shell in the core, it uses pslibrary's PAW files with an added f projector. That projector was set by agreement with VASP, so a repeat in VASP isn't wholly independent.", "caveats": ["The learned potential treated Nd as La. DFT has Nd with its 4f shell in the core, so the edges leave out any 4f levels.", "By our own rule, a cell is partly crystallised if its cations' strongest Bragg peak is over half a perfect crystal's. Glassy ones have 0.15 to 0.4 of it, and some lie between.", "The hybrid's gaps of these glasses can miss those of real films by about 2 eV either way. Silica's is 9.9 eV against a measured 8.9 (Afanas'ev and Stesmans, 2000), and MgO's barriers on GaN are 2.3 eV for holes and 0.1 for electrons, against a measured 1.2 and 2.8 (Supardan and colleagues, 2019)."], "quench_ps": 13.8, "partly_crystallised": false, "density_g_cm3": 2.762, "optical_permittivity_zz": 2.36, "gap_ev": {"r2scan": 5.173, "hse06": 6.255, "dielectric_dependent_pbe0": 8.748, "dielectric_dependent_pbe0_with_vibrations": 8.649}, "cations": {"Nd": {"anions_around": 5.75, "median_bond_angstrom": 2.411}, "Si": {"anions_around": 4.0, "median_bond_angstrom": 1.618}}, "largest_force_left_ev_angstrom": 0.036, "structure_from_learned_potential": {"lattice_angstrom": [[11.866, 0.0, 0.0], [0.0, 11.866, 0.0], [0.0, 0.0, 11.866]], "sites_fractional": [["Si", 0.7512, 0.46, 0.4773], ["Si", 0.5084, 0.6836, 0.3281], ["Si", 0.6028, 0.4838, 0.8531], ["Nd", 0.4591, 0.0042, 0.1282], ["Si", 0.8031, 0.0009, 0.1623], ["O", 0.182, 0.765, 0.2258], ["O", 0.6993, 0.0043, 0.4282], ["O", 0.6238, 0.0307, 0.928], ["Si", 0.8836, 0.6506, 0.0566], ["O", 0.9528, 0.3839, 0.2692], ["O", 0.7426, 0.594, 0.5009], ["O", 0.112, 0.3368, 0.4324], ["Si", 0.6385, 0.3323, 0.2931], ["O", 0.9195, 0.1787, 0.607], ["O", 0.6601, 0.3789, 0.9168], ["O", 0.215, 0.2307, 0.0034], ["O", 0.3085, 0.0165, 0.44], ["O", 0.3503, 0.8448, 0.0794], ["O", 0.2828, 0.6424, 0.0798], ["Nd", 0.0568, 0.5065, 0.5354], ["O", 0.3515, 0.0776, 0.6457], ["Si", 0.8043, 0.6908, 0.5729], ["Nd", 0.9344, 0.245, 0.4179], ["Si", 0.6372, 0.0802, 0.3314], ["O", 0.6277, 0.7214, 0.2734], ["O", 0.1887, 0.7416, 0.6486], ["Si", 0.0681, 0.4674, 0.8308], ["O", 0.99, 0.723, 0.1014], ["O", 0.1063, 0.3336, 0.8361], ["Si", 0.9943, 0.4395, 0.1547], ["O", 0.4901, 0.549, 0.3301], ["Si", 0.9773, 0.811, 0.44], ["Si", 0.816, 0.1259, 0.6746], ["O", 0.9268, 0.4858, 0.8293], ["O", 0.7877, 0.869, 0.1926], ["O", 0.3032, 0.4275, 0.3571], ["O", 0.5115, 0.1327, 0.5165], ["Si", 0.4303, 0.7962, 0.5347], ["O", 0.703, 0.5757, 0.8575], ["Si", 0.2032, 0.5327, 0.0544], ["O", 0.5087, 0.3382, 0.3348], ["Si", 0.8384, 0.5921, 0.8249], ["O", 0.901, 0.0608, 0.2421], ["Si", 0.2878, 0.781, 0.7346], ["Si", 0.5388, 0.4041, 0.6188], ["O", 0.708, 0.202, 0.0115], ["O", 0.7347, 0.8063, 0.5536], ["O", 0.5084, 0.0534, 0.309], ["O", 0.2618, 0.9156, 0.7597], ["Si", 0.123, 0.2511, 0.1008], ["Si", 0.3017, 0.7506, 0.1643], ["O", 0.4028, 0.7319, 0.2553], ["O", 0.5293, 0.8593, 0.8306], ["O", 0.6859, 0.2117, 0.3436], ["O", 0.4871, 0.2979, 0.0182], ["O", 0.8944, 0.9176, 0.4513], ["Si", 0.7755, 0.9332, 0.5173], ["O", 0.334, 0.3352, 0.8568], ["O", 0.4089, 0.0438, 0.8656], ["O", 0.9778, 0.7628, 0.3135], ["O", 0.8312, 0.649, 0.7003], ["O", 0.1, 0.8507, 0.4786], ["O", 0.6479, 0.3477, 0.1571], ["O", 0.2858, 0.2103, 0.3757], ["O", 0.6847, 0.0551, 0.2014], ["O", 0.1793, 0.2984, 0.2153], ["O", 0.4786, 0.9225, 0.5395], ["O", 0.2941, 0.0447, 0.2138], ["Si", 0.6259, 0.3071, 0.0287], ["Si", 0.7458, 0.0938, 0.9373], ["Si", 0.5344, 0.9922, 0.8311], ["O", 0.8054, 0.1201, 0.8165], ["O", 0.7951, 0.9949, 0.636], ["O", 0.8227, 0.0224, 0.0275], ["O", 0.1553, 0.637, 0.4532], ["O", 0.0483, 0.9206, 0.1691], ["O", 0.3035, 0.7167, 0.8501], ["Si", 0.6858, 0.7794, 0.1623], ["Si", 0.2536, 0.0835, 0.3352], ["Si", 0.4097, 0.0392, 0.5276], ["Si", 0.2158, 0.3222, 0.3451], ["O", 0.6581, 0.4005, 0.5557], ["O", 0.446, 0.4438, 0.5267], ["O", 0.1091, 0.0767, 0.3312], ["O", 0.5855, 0.8337, 0.0897], ["O", 0.0644, 0.1309, 0.1181], ["O", 0.884, 0.6755, 0.9216], ["O", 0.8754, 0.4137, 0.5036], ["O", 0.5536, 0.4864, 0.7266], ["O", 0.3056, 0.4389, 0.0482], ["O", 0.2198, 0.1419, 0.8041], ["O", 0.7162, 0.4293, 0.3484], ["Si", 0.1908, 0.7522, 0.5113], ["Si", 0.3072, 0.0429, 0.7693], ["Nd", 0.4611, 0.7289, 0.9476], ["Si", 0.0504, 0.7892, 0.2022], ["O", 0.5686, 0.0612, 0.7196], ["O", 0.514, 0.721, 0.459], ["O", 0.1307, 0.531, 0.9376], ["O", 0.9308, 0.7068, 0.5191], ["O", 0.0273, 0.3404, 0.063], ["O", 0.1147, 0.5147, 0.1575], ["O", 0.9027, 0.5206, 0.0915], ["Si", 0.3999, 0.3914, 0.9632], ["Si", 0.2164, 0.261, 0.8701], ["O", 0.7061, 0.1935, 0.6248], ["O", 0.4053, 0.7559, 0.662], ["Si", 0.0375, 0.045, 0.217], ["O", 0.7576, 0.6812, 0.0995], ["Si", 0.5739, 0.1666, 0.6344], ["Si", 0.4348, 0.44, 0.3889], ["O", 0.5123, 0.2822, 0.6739], ["O", 0.1088, 0.5124, 0.7119], ["O", 0.4844, 0.502, 0.9283], ["O", 0.312, 0.7932, 0.4683]]}, "structure_after_r2scan": {"lattice_angstrom": [[11.637, 0.124, -0.178], [0.124, 12.344, 0.069], [-0.178, 0.069, 11.621]], "sites_fractional": [["Si", 0.7669, 0.4362, 0.4753], ["Si", 0.5059, 0.6794, 0.3334], ["Si", 0.6125, 0.4809, 0.8551], ["Nd", 0.4477, 0.9969, 0.1247], ["Si", 0.7939, 0.9967, 0.1827], ["O", 0.1793, 0.7667, 0.2036], ["O", 0.6856, 0.9935, 0.4299], ["O", 0.6165, 0.0277, 0.951], ["Si", 0.8805, 0.6815, 0.0435], ["O", 0.9873, 0.4767, 0.2924], ["O", 0.7596, 0.5674, 0.4902], ["O", 0.1217, 0.3189, 0.4443], ["Si", 0.639, 0.3181, 0.2941], ["O", 0.9351, 0.1245, 0.6346], ["O", 0.6783, 0.3849, 0.9263], ["O", 0.1799, 0.2523, 0.0029], ["O", 0.2999, 0.0253, 0.4468], ["O", 0.3503, 0.8425, 0.0714], ["O", 0.3006, 0.6421, 0.0654], ["Nd", 0.0594, 0.506, 0.4799], ["O", 0.3489, 0.0767, 0.655], ["Si", 0.8036, 0.6754, 0.5545], ["Nd", 0.9648, 0.211, 0.4724], ["Si", 0.6218, 0.0765, 0.3367], ["O", 0.6276, 0.7085, 0.275], ["O", 0.1895, 0.7519, 0.6542], ["Si", 0.0692, 0.4751, 0.8029], ["O", 0.9797, 0.7651, 0.0796], ["O", 0.1001, 0.343, 0.8133], ["Si", 0.0028, 0.4832, 0.1583], ["O", 0.4863, 0.5507, 0.3434], ["Si", 0.9723, 0.8061, 0.4309], ["Si", 0.8176, 0.0828, 0.686], ["O", 0.9297, 0.4992, 0.8285], ["O", 0.7737, 0.8721, 0.2206], ["O", 0.2989, 0.4238, 0.3625], ["O", 0.5093, 0.1286, 0.524], ["Si", 0.4304, 0.8054, 0.5365], ["O", 0.7028, 0.578, 0.8594], ["Si", 0.2196, 0.5382, 0.031], ["O", 0.5064, 0.3459, 0.3209], ["Si", 0.8369, 0.5992, 0.818], ["O", 0.8947, 0.0562, 0.2609], ["Si", 0.2896, 0.7942, 0.7408], ["Si", 0.5547, 0.3889, 0.62], ["O", 0.7202, 0.1975, 0.9945], ["O", 0.727, 0.7859, 0.5317], ["O", 0.4915, 0.0506, 0.3087], ["O", 0.2561, 0.9234, 0.7673], ["Si", 0.0945, 0.2717, 0.1073], ["Si", 0.303, 0.7475, 0.1515], ["O", 0.3998, 0.7263, 0.2534], ["O", 0.5287, 0.8656, 0.8409], ["O", 0.6688, 0.2006, 0.3562], ["O", 0.498, 0.2961, 0.0054], ["O", 0.8846, 0.9059, 0.4495], ["Si", 0.7632, 0.9127, 0.513], ["O", 0.3281, 0.3296, 0.8568], ["O", 0.4037, 0.0438, 0.8801], ["O", 0.9788, 0.7742, 0.298], ["O", 0.8215, 0.6471, 0.6888], ["O", 0.0932, 0.8469, 0.4777], ["O", 0.6603, 0.3222, 0.1575], ["O", 0.2994, 0.2096, 0.3623], ["O", 0.6729, 0.0574, 0.2052], ["O", 0.1678, 0.309, 0.2188], ["O", 0.4798, 0.9265, 0.5413], ["O", 0.2789, 0.0445, 0.2079], ["Si", 0.6392, 0.2989, 0.0231], ["Si", 0.7458, 0.0774, 0.9495], ["Si", 0.5308, 0.9926, 0.8448], ["O", 0.8071, 0.0776, 0.8268], ["O", 0.7835, 0.9628, 0.6394], ["O", 0.822, 0.0104, 0.0471], ["O", 0.1704, 0.6442, 0.4535], ["O", 0.0556, 0.9415, 0.1729], ["O", 0.3107, 0.7284, 0.8565], ["Si", 0.6796, 0.7845, 0.1732], ["Si", 0.2548, 0.0887, 0.332], ["Si", 0.4069, 0.0396, 0.5354], ["Si", 0.2199, 0.3167, 0.3479], ["O", 0.6752, 0.3813, 0.5578], ["O", 0.4551, 0.4265, 0.5279], ["O", 0.1059, 0.0933, 0.3377], ["O", 0.5736, 0.8413, 0.1039], ["O", 0.0349, 0.156, 0.1288], ["O", 0.8774, 0.6922, 0.9046], ["O", 0.8909, 0.3813, 0.5044], ["O", 0.5698, 0.4732, 0.7232], ["O", 0.3173, 0.4402, 0.044], ["O", 0.2129, 0.1464, 0.8123], ["O", 0.7253, 0.4069, 0.3453], ["Si", 0.1917, 0.7558, 0.5142], ["Si", 0.2988, 0.0465, 0.7789], ["Nd", 0.4739, 0.7312, 0.9521], ["Si", 0.0498, 0.8114, 0.1883], ["O", 0.5696, 0.0607, 0.7346], ["O", 0.5112, 0.7262, 0.4628], ["O", 0.1515, 0.5305, 0.9066], ["O", 0.9293, 0.6972, 0.4994], ["O", 0.9979, 0.3665, 0.0883], ["O", 0.1295, 0.5325, 0.1316], ["O", 0.9086, 0.5604, 0.0884], ["Si", 0.4058, 0.3889, 0.9554], ["Si", 0.2037, 0.2677, 0.8674], ["O", 0.7188, 0.1653, 0.6275], ["O", 0.4087, 0.771, 0.6679], ["Si", 0.0299, 0.0594, 0.2215], ["O", 0.7517, 0.7091, 0.0867], ["Si", 0.5816, 0.1571, 0.6416], ["Si", 0.4356, 0.4384, 0.3888], ["O", 0.5317, 0.2734, 0.6819], ["O", 0.0888, 0.512, 0.6748], ["O", 0.4878, 0.4958, 0.92], ["O", 0.3081, 0.8084, 0.4696]]}, "run_times": ["r²SCAN and HSE06 on the channel's crystal in our DFT code (4 atoms): 11 s on 16 vCPUs (Intel Xeon).", "melt, quench and vibrations of the glass with PET-MAD, 6 runs (115 atoms): 2,037 to 2,309 s each on 4 vCPUs (AMD EPYC).", "r²SCAN relaxation of the glass in our DFT code, 6 runs (115 atoms): 289 to 580 s each on 16 vCPUs (Intel Xeon).", "levels of the glass in our DFT code, once with HSE06 and twice with dielectric-dependent PBE0, 6 runs (115 atoms): 316 to 948 s each on 16 vCPUs (Intel Xeon).", "melt and quench of the insulator on the channel with PET-MAD, 10 runs (295 atoms): 845 to 1,666 s each on 16 vCPUs (AMD EPYC, Intel Xeon).", "r²SCAN relaxation of the stack in our DFT code, 10 runs (385 atoms): 523 to 1,460 s each on 16 vCPUs (Intel Xeon)."]}